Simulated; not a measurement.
{"formula": "Ra2NbMoO6", "space_group": "Fm-3m", "property": "magnetic ordering temperature, exchange couplings and magnons", "method": {"name": "r²SCAN linear response, with a classical Monte Carlo", "program": "The DFT code and UppASD 6.0.2"}, "notes": ["These values belong to the calculated collinear order, which may well not be the real one, and another order would have others.", "The spins are turned slightly, with all the electrons free to relax, and the energy is mapped on E = −Σ J e·e over pairs of unit vectors, so a positive J favours parallel spins.", "The response leaves out the U with which the crystal was relaxed.", "The model leaves out anisotropy, which can hold a collinear order against a small gain.", "The Curie–Weiss temperature is much rougher than an ordering temperature, and can have the wrong sign where couplings compete.", "A coupling's neighbours are the number of such pairs that an atom of its first site has, on average.", "With the same couplings, quantum spins S would have mean-field and Curie–Weiss temperatures (S + 1)/S times as large as these classical ones.", "The values leave out spin–orbit coupling.", "The remaining notes are on the crystal's structure and ground state.", "Nearly all the compounds of Ra from which the hull is built are copies of like elements' compounds, so a missing competing phase is likelier than usual.", "The gap in r²SCAN+U may be too narrow, but a U on Mo or W can also open a gap in a crystal that is really a metal.", "r²SCAN+U can choose the wrong magnetic order, or give one to a crystal that really has none."], "caution": "Some of these results are doubtful; see the notes after them.", "values": {"neel_temperature_K": null, "mean_field_temperature_K": null, "curie_weiss_temperature_K": -721, "model_keeps_the_order": false, "magnon_bandwidth_meV": null, "mean_spins_with_what_they_induce_μB": {"Mo": 2.81}, "chief_couplings": [{"pair": "Mo–Mo", "distance_Å": 5.88, "neighbours": 4, "spins": "parallel", "J_meV": -31.4}, {"pair": "Mo–Mo", "distance_Å": 5.88, "neighbours": 8, "spins": "opposed", "J_meV": -10.0}, {"pair": "Mo–Mo", "distance_Å": 8.32, "neighbours": 4, "spins": "parallel", "J_meV": 4.7}, {"pair": "Mo–Mo", "distance_Å": 8.32, "neighbours": 2, "spins": "parallel", "J_meV": 1.4}, {"pair": "Mo–Mo", "distance_Å": 10.19, "neighbours": 16, "spins": "opposed", "J_meV": -0.31}, {"pair": "Mo–Mo", "distance_Å": 10.19, "neighbours": 8, "spins": "parallel", "J_meV": -0.05}, {"pair": "Mo–Mo", "distance_Å": 11.77, "neighbours": 4, "spins": "parallel", "J_meV": 2.3}, {"pair": "Mo–Mo", "distance_Å": 11.77, "neighbours": 8, "spins": "parallel", "J_meV": 0.2}]}, "structure": {"cell": {"a": 8.322}, "sites": [["Ra", "8c", 0.25, 0.25, 0.25], ["Nb", "4a", 0, 0, 0], ["Mo", "4b", 0.5, 0.5, 0.5], ["O", "24e", 0.2416, 0, 0]], "relaxed_in": "r²SCAN+U (U = 2.7 eV on Mo)", "starting_structure": "a guess, made by putting other elements into another crystal's structure, with its cell estimated from like compounds, by learned potentials and a fit to DFT's volumes"}, "ground_state": {"method": "r²SCAN+U", "program": "dft", "energy_above_hull_meV_per_atom": 0, "magnetic_order": "antiferromagnetic"}, "notes_on_the_results": {"notes": ["In this calculation it is an insulator, with a gap of 0.42 eV. That is judged on a k-mesh, between whose points so narrow a gap may close.", "All of one atom's couplings add up to: Mo −21.0 meV. In such a sum each counts as positive where it favours this order. The model fades them out between 7 and 14 Å, and each sum is of the faded ones, though the chief couplings are given whole. Pairs that the crystal's symmetry relates have different couplings in this order, which no Heisenberg model on a rigid lattice would give. The couplings are therefore averaged, and then add up to: Mo +91.6 meV. In the model, parallel spins lie 139 meV per spin above this order, with the structure held.", "In the model this order is stable against every small turn, so no spiral, canting or other order lies lower. That is for the averaged couplings. With those that were calculated, a small turn lowers this order's energy markedly, so a canted state or another order may lie lower.", "In a classical Monte Carlo (UppASD) it orders at 194 K, against 354 K in mean field. Couplings that oppose this order cancel 43% of those that favour it. The Monte Carlo's figure is sensitive to errors in that share.", "Magnons, by UppASD's linear spin-wave theory without anisotropy: their band is 109 meV wide, and long waves travel at 69 km/s in the fastest direction. The long waves' speed in the slowest direction couldn't be settled.", "Since the couplings that were calculated leave this order far from stable, neither its ordering temperatures nor its magnons count as values.", "The response is on a k-mesh of 108 points, with a smearing of 0.05 eV.", "The remaining notes are on the crystal's structure and ground state.", "The lowest calculated mixture of competing phases rests on the fitted energy of Mo, with which that metal's compounds are usually off by 0.1 eV for each of its atoms, and seldom by over 0.3. Alloys and other metal-rich compounds of Mo are left out in r²SCAN+U, and one of them might lower the mixture."]}, "run_times": {"this_property": ["r²SCAN single point (20 atoms, 64 k-points, spin-polarised, light settings): 56 s on 4 vCPUs (Intel Xeon).", "r²SCAN single point with exchange couplings (20 atoms, 108 k-points, spin-polarised): 5.1 min on 16 vCPUs (Intel Xeon).", "UppASD, classical Heisenberg Monte Carlo temperature scan with the model's ground state and spin waves (2 spins and 78 couplings per cell, supercells of some thousands of spins): 4.6 min on 2 vCPUs (AMD EPYC).", "Together these used 94 vCPU-minutes."]}}